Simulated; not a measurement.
{"material": "amorphous Si₂Ta₂O₉ on monolayer MoS₂", "family": "amorphous insulators on monolayer channels", "design": {"channel": "MoS2", "host": "Si", "guest": "Ta", "share": 0.5, "nitrogen": 0}, "what": "one periodic stack of amorphous Si₂Ta₂O₉ and monolayer MoS₂, with two interfaces", "formula": "Mo12Ta18H8O85S24Si18", "method": "A stack is periodic, with one perfect trigonal prismatic sheet of 12 formula units between the two faces of a film of the insulator. The film was melted and quenched alone by the learned potential PET-MAD, with every mass set to 25 u, and four hydrogens on each face, which extra anions balance (two H₂O in an oxide). Restraints kept it within 21 Å, the anions apart, and each hydrogen on an anion near its face. That potential, with D3's dispersion, laid the sheet on the film and set the stack's height. Then r²SCAN+rVV10 relaxed its atoms for up to about eight steps at Γ, and r²SCAN at one other k-point lined up the sheet and the film's middle by the potentials at their atoms. The insulator's edges are medians over 6 cells of the glass alone, which PET-MAD quenched and r²SCAN relaxed. They are from PBE0 with 1/ε∞ of exact exchange, in one snapshot of PET-MAD's zero-point and 300 K vibrations. The sheet is cut from the 2H crystal, as r²SCAN+rVV10 relaxes that. Its edges are the free sheet's in HSE06, each moved as spin–orbit coupling moves r²SCAN's. The code is our DFT code, but for the crystal, the spin–orbit shifts and the glass's ε∞, which are VASP's.", "check_against_measurements": {"summary": "This method failed its check, against 20 barriers for holes by photoemission on MoS₂ and WS₂ of one or more layers. A change of insulator was 1.31 eV off (root mean square), where 0.5 was allowed and predicting no change gives 1.28. The values were 1.0 eV off, and the worst, one each of TiO₂ and ZnO, 2.5 eV. Three changes of channel on silica were 0.95 eV off, against 0.57. Six conduction edges by internal photoemission were from 0.4 eV too low to 1.4 eV too high. These figures are from before hydrogen was tethered to the anions in the melt. The channel's gap, which the barrier for electrons subtracts, is unchecked, as are the density, the permittivity and the bonds.", "properties": {}}, "caveats": ["The barriers rest on the dipoles of the film's faces, which the potential and the assumed amount of hydrogen set, and the standard errors leave that out. The potential feels no long-range field, and nothing keeps a film unpolarised. So a stack's barriers are for the film's middle, between faces whose own can differ by 2 eV. An insulator that is grown on a sheet may meet it quite differently, and its screening of the sheet's gap isn't included.", "A stack has a gap if r²SCAN gives it over 0.3 eV at its one k-point. The others are averaged in, and the mean is unsound if they are the majority.", "By our own rule, a cell is partly crystallised if its cations' strongest Bragg peak is over half a perfect crystal's. Glassy ones have 0.15 to 0.4 of it, and some lie between.", "The hybrid's gaps of these glasses can miss those of real films by about 2 eV either way. Silica's is 9.9 eV against a measured 8.9 (Afanas'ev and Stesmans, 2000).", "The quick quench leaves defects in some films, such as molecules of water, or silicon with under four anions."], "against_photoemission": "This very pair wasn't compared. In the check's SiO₂ on monolayer MoS₂, the insulator's conduction edge over the channel's valence edge is 1.41 eV above one group's measured value. In the check's SiO₂ on multilayer MoS₂, the insulator's conduction edge over the channel's valence edge is 0.97 eV above one group's measured value. This design may miss by another amount.", "this_stack": {"electron_barrier_ev": 1.251, "hole_barrier_ev": 3.419, "r2scan_gap_at_one_k_point_ev": 2.017}, "mean_of_all_stacks": {"electron_barrier_ev": 1.245, "hole_barrier_ev": 3.424, "percent_with_a_gap": 100.0}, "partly_crystallised": false, "strongest_bragg_peak_of_the_cations": 0.236, "closest_pair_across_without_hydrogen": {"atoms": "S–O", "angstrom": 2.78}, "hydrogens_on_no_anion": 0, "oxygens_with_two_or_more_hydrogens": 0, "silicons_with_under_four_anions": 0, "quench_ps": 13.8, "structure_from_learned_potential": {"lattice_angstrom": [[11.0, 0.0, 0.0], [-5.5, 9.526, 0.0], [0.0, 0.0, 27.593]], "sites_fractional": [["Mo", 0.1451, 0.6717, 0.0541], ["S", 0.8107, 0.339, 0.9983], ["S", 0.8114, 0.3381, 0.1109], ["Mo", 0.3114, 0.0057, 0.0537], ["S", 0.9779, 0.6709, 0.9983], ["S", 0.9791, 0.6741, 0.1107], ["Mo", 0.1437, 0.1734, 0.053], ["S", 0.8104, 0.8384, 0.998], ["S", 0.8118, 0.84, 0.1106], ["Mo", 0.3102, 0.5055, 0.0536], ["S", 0.9758, 0.1722, 0.9973], ["S", 0.9778, 0.1721, 0.1103], ["Mo", 0.4786, 0.8389, 0.0538], ["S", 0.1432, 0.5048, 0.9976], ["S", 0.1447, 0.5052, 0.1104], ["Mo", 0.4769, 0.338, 0.055], ["S", 0.1443, 0.0054, 0.997], ["S", 0.1434, 0.0083, 0.1087], ["Mo", 0.644, 0.6719, 0.0546], ["S", 0.3128, 0.3399, 0.9974], ["S", 0.3092, 0.3399, 0.11], ["Mo", 0.8106, 0.0054, 0.0541], ["S", 0.4778, 0.6717, 0.9982], ["S", 0.4762, 0.6717, 0.1103], ["Mo", 0.6448, 0.1714, 0.0545], ["S", 0.3114, 0.8385, 0.9975], ["S", 0.3125, 0.8395, 0.1095], ["Mo", 0.811, 0.5048, 0.0549], ["S", 0.4793, 0.1731, 0.9981], ["S", 0.4772, 0.1707, 0.1109], ["Mo", 0.9775, 0.8391, 0.0537], ["S", 0.6428, 0.5032, 0.9994], ["S", 0.644, 0.5057, 0.1115], ["Mo", 0.9775, 0.3385, 0.0542], ["S", 0.645, 0.006, 0.9977], ["S", 0.6445, 0.0047, 0.1105], ["O", 0.2765, 0.9485, 0.2948], ["Ta", 0.7178, 0.2695, 0.312], ["O", 0.1442, 0.6576, 0.5862], ["O", 0.6473, 0.1077, 0.3517], ["O", 0.0433, 0.687, 0.2531], ["Si", 0.9553, 0.3005, 0.7422], ["Si", 0.1857, 0.2373, 0.7014], ["Ta", 0.9517, 0.7506, 0.6831], ["O", 0.9005, 0.6055, 0.6211], ["Si", 0.158, 0.6272, 0.7333], ["O", 0.1358, 0.0396, 0.8107], ["O", 0.6065, 0.3443, 0.3434], ["Ta", 0.6084, 0.5846, 0.4842], ["O", 0.6338, 0.2856, 0.6771], ["O", 0.5942, 0.9063, 0.2948], ["O", 0.028, 0.9748, 0.5669], ["Ta", 0.5903, 0.4883, 0.3122], ["O", 0.6389, 0.954, 0.4838], ["O", 0.2034, 0.5806, 0.6842], ["O", 0.8569, 0.7247, 0.8098], ["O", 0.787, 0.778, 0.4499], ["O", 0.0983, 0.8769, 0.6436], ["Ta", 0.7102, 0.8369, 0.268], ["O", 0.0556, 0.2318, 0.7321], ["O", 0.1047, 0.1303, 0.4058], ["O", 0.248, 0.9994, 0.3898], ["O", 0.2975, 0.4002, 0.6915], ["O", 0.5914, 0.2147, 0.2596], ["Si", 0.9521, 0.0919, 0.3863], ["O", 0.8683, 0.9323, 0.3644], ["O", 0.5391, 0.4733, 0.6499], ["Ta", 0.1842, 0.0493, 0.6044], ["O", 0.5275, 0.2113, 0.5145], ["Ta", 0.2822, 0.6508, 0.623], ["O", 0.6235, 0.7673, 0.8931], ["Ta", 0.9426, 0.9136, 0.7951], ["O", 1.0, 0.7439, 0.5348], ["O", 0.8582, 0.1164, 0.4256], ["O", 0.2999, 0.1937, 0.5596], ["O", 0.2242, 0.945, 0.1945], ["O", 0.8668, 0.0204, 0.2482], ["O", 0.5082, 0.6712, 0.6829], ["Si", 0.2515, 0.8937, 0.351], ["O", 0.7206, 0.9832, 0.673], ["O", 0.6025, 0.8509, 0.3864], ["O", 0.612, 0.6795, 0.3173], ["Ta", 0.7323, 0.6862, 0.8678], ["O", 0.3064, 0.1661, 0.4643], ["O", 0.8549, 0.2581, 0.2708], ["Si", 0.734, 0.0535, 0.8069], ["O", 0.0665, 0.7004, 0.7211], ["O", 0.0929, 0.7524, 0.3487], ["O", 0.7899, 0.572, 0.7009], ["O", 0.8024, 0.9623, 0.7852], ["O", 0.578, 0.5204, 0.8398], ["Si", 0.988, 0.6223, 0.5693], ["O", 0.1576, 0.3371, 0.2427], ["O", 0.9655, 0.8877, 0.7291], ["O", 0.7447, 0.697, 0.5331], ["O", 0.6077, 0.0916, 0.609], ["O", 0.6421, 0.8486, 0.5753], ["O", 0.4061, 0.3875, 0.2857], ["O", 0.7249, 0.5296, 0.2681], ["O", 0.9173, 0.4736, 0.5425], ["Ta", 0.9214, 0.8585, 0.5116], ["O", 0.787, 0.6385, 0.3573], ["Ta", 0.9246, 0.6446, 0.311], ["O", 0.5039, 0.0109, 0.7113], ["O", 0.3185, 0.4507, 0.8077], ["O", 0.3451, 0.0085, 0.7814], ["O", 0.6784, 0.3844, 0.5824], ["Si", 0.4519, 0.9601, 0.5927], ["Ta", 0.6515, 0.8135, 0.6415], ["O", 0.0524, 0.4684, 0.7573], ["Si", 0.5541, 0.9333, 0.3494], ["O", 0.4622, 0.4122, 0.5069], ["O", 0.8364, 0.2109, 0.7844], ["O", 0.0652, 0.9246, 0.4631], ["Ta", 0.991, 0.1956, 0.2755], ["O", 0.1403, 0.1408, 0.2871], ["O", 0.8913, 0.9026, 0.8688], ["Si", 0.2635, 0.2714, 0.2565], ["O", 0.5654, 0.9688, 0.7942], ["Si", 0.3984, 0.2432, 0.5117], ["O", 0.4376, 0.8758, 0.5428], ["Si", 0.7995, 0.0817, 0.4806], ["Si", 0.2886, 0.119, 0.7836], ["Si", 0.4631, 0.5079, 0.6944], ["O", 0.7169, 0.4744, 0.4783], ["Ta", 0.6643, 0.1289, 0.6747], ["Si", 0.4552, 0.4305, 0.8017], ["Si", 0.181, 0.0537, 0.4312], ["O", 0.7919, 0.6215, 0.9133], ["O", 0.8834, 0.8018, 0.278], ["O", 0.7923, 0.219, 0.4996], ["O", 0.308, 0.7584, 0.7574], ["O", 0.3449, 0.5523, 0.5944], ["O", 0.3496, 0.7677, 0.2237], ["O", 0.5089, 0.6852, 0.5005], ["O", 0.8555, 0.2642, 0.6939], ["O", 0.1461, 0.1561, 0.6499], ["O", 0.3188, 0.2243, 0.2103], ["O", 0.437, 0.8389, 0.6329], ["O", 0.3881, 0.8753, 0.3603], ["O", 0.2587, 0.1626, 0.7308], ["O", 0.6209, 0.7582, 0.215], ["O", 0.8857, 0.0173, 0.5075], ["O", 0.7965, 0.7808, 0.6484], ["O", 0.7491, 0.0638, 0.8654], ["Si", 0.425, 0.9282, 0.7618], ["Ta", 0.7287, 0.3467, 0.5188], ["Ta", 0.6994, 0.4573, 0.6455], ["O", 0.4041, 0.2635, 0.8094], ["O", 0.8793, 0.4611, 0.3251], ["Si", 0.5555, 0.8356, 0.5239], ["O", 0.564, 0.5762, 0.4151], ["O", 0.5133, 0.487, 0.7473], ["O", 0.9747, 0.2017, 0.3431], ["O", 0.3349, 0.002, 0.5998], ["Ta", 0.2275, 0.8331, 0.2392], ["Ta", 0.7077, 0.7537, 0.3876], ["H", 0.968, 0.8919, 0.2736], ["H", 0.4327, 0.7612, 0.2169], ["H", 0.617, 0.2034, 0.2272], ["H", 0.2794, 0.1238, 0.204], ["H", 0.5531, 0.7244, 0.9181], ["H", 0.8746, 0.9707, 0.8851], ["H", 0.26, 0.4088, 0.8356], ["H", 0.6843, 0.977, 0.8819]]}, "structure_after_r2scan": {"lattice_angstrom": [[11.0, 0.0, 0.0], [-5.5, 9.526, 0.0], [0.0, 0.0, 27.593]], "sites_fractional": [["Mo", 0.1321, 0.6715, 0.0549], ["S", 0.7979, 0.3394, 0.9986], ["S", 0.7985, 0.338, 0.1119], ["Mo", 0.2982, 0.0052, 0.0547], ["S", 0.9655, 0.6709, 0.9989], ["S", 0.9665, 0.673, 0.1119], ["Mo", 0.1314, 0.1725, 0.0541], ["S", 0.7985, 0.8378, 0.9986], ["S", 0.7999, 0.8389, 0.1117], ["Mo", 0.298, 0.5049, 0.0545], ["S", 0.9641, 0.1718, 0.9979], ["S", 0.9655, 0.1719, 0.1114], ["Mo", 0.4658, 0.8387, 0.0544], ["S", 0.131, 0.5047, 0.9981], ["S", 0.1319, 0.5048, 0.1115], ["Mo", 0.4645, 0.338, 0.056], ["S", 0.1318, 0.0051, 0.9977], ["S", 0.131, 0.0071, 0.1103], ["Mo", 0.6321, 0.6714, 0.0556], ["S", 0.2999, 0.3389, 0.9981], ["S", 0.2965, 0.3389, 0.1113], ["Mo", 0.7987, 0.005, 0.055], ["S", 0.4661, 0.6716, 0.9984], ["S", 0.464, 0.6714, 0.1113], ["Mo", 0.6318, 0.1718, 0.0551], ["S", 0.2984, 0.8384, 0.998], ["S", 0.2996, 0.8384, 0.1105], ["Mo", 0.7984, 0.5053, 0.0556], ["S", 0.4655, 0.1728, 0.9987], ["S", 0.4645, 0.1703, 0.112], ["Mo", 0.9657, 0.8386, 0.0547], ["S", 0.6299, 0.503, 0.9999], ["S", 0.6316, 0.5051, 0.1127], ["Mo", 0.9647, 0.3384, 0.0549], ["S", 0.6327, 0.0059, 0.9982], ["S", 0.6318, 0.0045, 0.1116], ["O", 0.28, 0.9507, 0.2945], ["Ta", 0.721, 0.2719, 0.3127], ["O", 0.1487, 0.6558, 0.5844], ["O", 0.651, 0.1107, 0.3531], ["O", 0.0438, 0.6917, 0.2528], ["Si", 0.9586, 0.2984, 0.7397], ["Si", 0.1887, 0.235, 0.7006], ["Ta", 0.9544, 0.7491, 0.6829], ["O", 0.9045, 0.6041, 0.6203], ["Si", 0.1628, 0.6248, 0.7312], ["O", 0.1399, 0.0369, 0.81], ["O", 0.6138, 0.3472, 0.3471], ["Ta", 0.613, 0.5837, 0.4827], ["O", 0.638, 0.2844, 0.6759], ["O", 0.5969, 0.9093, 0.2953], ["O", 0.0333, 0.9764, 0.5656], ["Ta", 0.5943, 0.4901, 0.3169], ["O", 0.6402, 0.9539, 0.4847], ["O", 0.2081, 0.5798, 0.6816], ["O", 0.8631, 0.7232, 0.8106], ["O", 0.7879, 0.7764, 0.4505], ["O", 0.0987, 0.8749, 0.6423], ["Ta", 0.7123, 0.84, 0.2679], ["O", 0.0579, 0.2282, 0.7309], ["O", 0.1095, 0.1366, 0.4077], ["O", 0.2489, 0.0027, 0.3884], ["O", 0.3003, 0.3982, 0.6906], ["O", 0.5919, 0.2113, 0.2616], ["Si", 0.9573, 0.0963, 0.3871], ["O", 0.8762, 0.936, 0.3659], ["O", 0.5415, 0.471, 0.6484], ["Ta", 0.1876, 0.0484, 0.6037], ["O", 0.5318, 0.2119, 0.5137], ["Ta", 0.2886, 0.6518, 0.621], ["O", 0.6214, 0.7603, 0.8921], ["Ta", 0.9457, 0.9109, 0.7959], ["O", 0.006, 0.7463, 0.5347], ["O", 0.8604, 0.116, 0.4265], ["O", 0.3069, 0.1944, 0.5599], ["O", 0.2317, 0.9548, 0.1954], ["O", 0.8717, 0.0235, 0.2498], ["O", 0.5124, 0.6691, 0.6831], ["Si", 0.2544, 0.8957, 0.3505], ["O", 0.7243, 0.9814, 0.6724], ["O", 0.6068, 0.8542, 0.3865], ["O", 0.6189, 0.6854, 0.3183], ["Ta", 0.7341, 0.6825, 0.868], ["O", 0.3082, 0.1615, 0.4649], ["O", 0.8585, 0.2615, 0.2718], ["Si", 0.7358, 0.0509, 0.8049], ["O", 0.0701, 0.697, 0.7192], ["O", 0.0969, 0.7534, 0.3489], ["O", 0.7922, 0.5698, 0.7], ["O", 0.8053, 0.9595, 0.7849], ["O", 0.5835, 0.5174, 0.8381], ["Si", 0.9923, 0.6229, 0.5686], ["O", 0.1648, 0.3425, 0.2453], ["O", 0.9668, 0.8828, 0.7292], ["O", 0.7481, 0.6942, 0.5329], ["O", 0.6128, 0.0907, 0.6075], ["O", 0.6454, 0.8465, 0.5748], ["O", 0.409, 0.3902, 0.291], ["O", 0.7232, 0.525, 0.271], ["O", 0.9207, 0.4754, 0.5408], ["Ta", 0.9235, 0.8568, 0.5106], ["O", 0.7929, 0.6428, 0.3582], ["Ta", 0.9291, 0.6467, 0.3108], ["O", 0.5103, 0.013, 0.7101], ["O", 0.3243, 0.4479, 0.8058], ["O", 0.3469, 0.0045, 0.7794], ["O", 0.6824, 0.3816, 0.5815], ["Si", 0.4557, 0.9585, 0.593], ["Ta", 0.6537, 0.8108, 0.6412], ["O", 0.0571, 0.4659, 0.7549], ["Si", 0.5573, 0.9369, 0.3497], ["O", 0.4644, 0.4113, 0.5052], ["O", 0.8353, 0.2064, 0.7804], ["O", 0.0651, 0.9225, 0.4615], ["Ta", 0.9956, 0.2002, 0.2763], ["O", 0.1435, 0.1439, 0.2896], ["O", 0.8928, 0.9016, 0.8687], ["Si", 0.2689, 0.2761, 0.26], ["O", 0.5671, 0.9631, 0.7926], ["Si", 0.4022, 0.2431, 0.5113], ["O", 0.4374, 0.8686, 0.5438], ["Si", 0.8016, 0.0802, 0.4813], ["Si", 0.2917, 0.116, 0.7825], ["Si", 0.4664, 0.5049, 0.6934], ["O", 0.7202, 0.4744, 0.4769], ["Ta", 0.671, 0.1287, 0.6733], ["Si", 0.4607, 0.427, 0.8004], ["Si", 0.1828, 0.054, 0.4307], ["O", 0.7906, 0.6164, 0.9136], ["O", 0.8815, 0.7995, 0.2787], ["O", 0.7967, 0.2176, 0.5009], ["O", 0.3124, 0.7564, 0.7549], ["O", 0.3575, 0.5565, 0.5941], ["O", 0.3488, 0.7654, 0.2263], ["O", 0.5123, 0.6834, 0.4995], ["O", 0.8631, 0.2663, 0.6905], ["O", 0.1481, 0.1545, 0.6489], ["O", 0.3287, 0.2317, 0.2143], ["O", 0.443, 0.8388, 0.6336], ["O", 0.3915, 0.8787, 0.3612], ["O", 0.262, 0.1602, 0.7297], ["O", 0.6234, 0.7627, 0.2149], ["O", 0.8869, 0.0151, 0.5084], ["O", 0.799, 0.7784, 0.6478], ["O", 0.7519, 0.0679, 0.8633], ["Si", 0.4286, 0.9262, 0.7599], ["Ta", 0.7328, 0.347, 0.5176], ["Ta", 0.7028, 0.4557, 0.6445], ["O", 0.4091, 0.2601, 0.8079], ["O", 0.8843, 0.4641, 0.3252], ["Si", 0.5575, 0.8322, 0.5239], ["O", 0.5703, 0.576, 0.4134], ["O", 0.5178, 0.4818, 0.7456], ["O", 0.9773, 0.2048, 0.3441], ["O", 0.3387, 0.9996, 0.6005], ["Ta", 0.2297, 0.837, 0.2384], ["Ta", 0.7134, 0.7586, 0.3867], ["H", 0.9659, 0.8843, 0.2688], ["H", 0.4321, 0.7666, 0.2142], ["H", 0.612, 0.2141, 0.2275], ["H", 0.2878, 0.1319, 0.2063], ["H", 0.5644, 0.727, 0.9212], ["H", 0.8704, 0.9668, 0.8842], ["H", 0.2744, 0.4236, 0.836], ["H", 0.6819, 0.9872, 0.8811]]}, "definitions": "The barrier for holes is the channel's valence edge less the insulator's, and that for electrons is the insulator's conduction edge less the channel's. By our own rule, the glass's valence edge passes over one filled level for every 20 anions, which in oxides usually puts it 0.2 to 0.7 eV under the highest, and with nitrogen can put it further. Its conduction edge passes over up to as many empty levels that are spread over fewer than ten atoms.", "run_times": ["r²SCAN and HSE06 on the channel in our DFT code, 2 runs (3 to 12 atoms): 8 to 30 s each on 16 vCPUs (AMD EPYC, Intel Xeon).", "melt, quench and vibrations of the glass with PET-MAD, 6 runs (104 atoms): 1,718 to 2,191 s each on 4 vCPUs (AMD EPYC).", "r²SCAN relaxation of the glass in our DFT code, 6 runs (104 atoms): 182 to 539 s each on 16 vCPUs (AMD EPYC, Intel Xeon).", "levels of the glass in our DFT code, once with HSE06 and twice with dielectric-dependent PBE0, 6 runs (104 atoms): 229 to 577 s each on 16 vCPUs (AMD EPYC, Intel Xeon).", "melt and quench of the film with PET-MAD, 16 runs (129 atoms): 818 to 2,150 s each on 4 vCPUs (AMD EPYC, Intel Xeon).", "relaxation of the sheet on the film with PET-MAD and D3, 16 runs (165 atoms): 249 to 779 s each on 4 vCPUs (AMD EPYC, Intel Xeon).", "r²SCAN+rVV10 relaxation of the stack in our DFT code, 16 runs (165 atoms): 58 to 163 s each on 16 vCPUs (AMD EPYC, Intel Xeon)."]}